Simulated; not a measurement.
{"formula": "Sr2AlNbO6", "space_group": "Fm-3m", "property": "large polarons", "method": {"name": "r²SCAN, by Fröhlich's model and Feynman's solution of it, from the band masses, the Born charges and the vibrations at Γ", "program": "dft", "known_error": "In our tests on six simple semiconductors and halides, the electrons' coupling lay within 20% of the value that follows from measurements in five (listed by Devreese, arXiv:cond-mat/0004497) and was half of it in CuCl (whose measured phonon we took from memory), and holes, edges of d or f bands and compounds of Pb, Bi or Po weren't tested."}, "notes": ["Masses are in electron masses, at the polar phonons' energy from each band edge, and α is the Fröhlich coupling. The model leaves out short-range forces, which can trap a carrier whatever its α.", "The remaining notes are on the crystal's structure and ground state.", "In a wide-gap oxide of Ti, V, Nb, Ta, Mo or W, the gap in r²SCAN is typically 0 to 15% below the measured edge of absorption, by our tests."], "caution": "Some of these results are doubtful; see the notes after them.", "values": {"electron_frohlich_coupling": 2.98, "electron_polaron_binding_meV": 239, "electron_polaron_mass_m_e": 2.2, "hole_frohlich_coupling": 3.42, "hole_polaron_binding_meV": 277, "hole_polaron_mass_m_e": 3.8, "mean_longitudinal_polar_phonon_meV": 77}, "structure": {"cell": {"a": 7.788}, "sites": [["Sr", "8c", 0.25, 0.25, 0.25], ["Al", "4a", 0, 0, 0], ["Nb", "4b", 0.5, 0.5, 0.5], ["O", "24e", 0.2455, 0, 0]], "relaxed_in": "r²SCAN", "starting_structure": "a calculated one from the Materials Cloud three-dimensional crystals database, as copied in the data set Massive Atomic Diversity"}, "ground_state": {"method": "r²SCAN", "program": "dft", "energy_above_hull_meV_per_atom": 0, "magnetic_order": "none"}, "notes_on_the_results": {"notes": ["ε∞ is 4.24 and ε₀ is 25.7, and 1/ε∞ − 1/ε₀, as a mean over directions, is 0.197. The longitudinal polar modes that screen most lie between 51 and 97 meV.", "Electrons, at Γ: the conductivity mass is 1.1, and α uses ⟨√m⟩² = 1.2, over 3 bands. Summed over the polar modes, α is 2.98, and with a mean phonon of 77 meV the length √(ħ/2mω) is 6.3 Å. The polaron is bound by 239 meV, and its mass is 2.2. The bands' mixing, which is left out, would make the polaron heavier. By direction and band, the masses run from about 0.67 to 7.2 or more, so one mass stands for them only roughly.", "Holes, at Γ: the conductivity mass is 1.7, and α uses ⟨√m⟩² = 1.6, over 3 bands. Summed over the polar modes, α is 3.42, and with a mean phonon of 77 meV the length √(ħ/2mω) is 5.5 Å. The polaron is bound by 277 meV, and its mass is 3.8. The bands' mixing, which is left out, would make the polaron heavier. By direction and band, the masses run from about 0.82 to 10 or more, so one mass stands for them only roughly. So heavy a carrier, with so short a length, may really be a small polaron, which this model doesn't describe."]}, "run_times": {"this_property": ["r²SCAN DFPT Γ-point phonons, permittivity and Born charges with their ground state (10 atoms, 4×4×4 k-mesh, 4×4×4 k-mesh for the density and further k-points of its own for the field's response): 24 s on 4 vCPUs (AMD EPYC).", "r²SCAN single point with band energies (10 atoms, 4×4×4 k-mesh, bands at 49 k-points): 9 s on 4 vCPUs (AMD EPYC).", "Together these used 2.2 vCPU-minutes."]}}